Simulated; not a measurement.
{"film": "amorphous In–Ga–Zn oxide (In:Ga:Zn = 3:1:1)", "defect": "one H in an oxygen vacancy", "method": "Plane-wave PAW DFT in VASP 6.6.1, with the potentials In_d, Ga_d_GW, Zn, O and H, at 450 eV, in a periodic amorphous cell of about 72 metal atoms, made self-consistent at the one k-point (¼, ¼, ¼). Each run begins with a rough one in PBEsol, which in a charged cell gives a BRMIX warning, as it starts from neutral atoms. Every run is a single point at a structure that r²SCAN relaxed in our DFT code, in a cell that a learned potential had quenched. A defect's structure is a minimum from a search about one site. It needn't be the lowest there, nor its charge the stable one. The cell has one defect for about 100 O, and a uniform background cancels any charge. Its O are matched to the perfect film's by the least movement, which also names any vacant site, and a distance from the defect is from the nearest of that site and its H. r²SCAN and LAK are meta-GGAs, and HSE06 is a screened hybrid. A shift is a core electron's binding energy, as XPS sees it, less its element's mean in the perfect cell. An initial-state shift has no hole, and is that of the depth of r²SCAN's 1s level, for the metals too. A shift with the hole comes from the cost in total energy of taking an electron from one atom's O 1s, In 3d, Ga 2p or Zn 2p shell and out of the cell, while the valence electrons relax, without spin, and the atoms and the other core electrons are held. That cost less the 1s level's depth is set against its mean over eight O, or two atoms of that metal, drawn at random from the perfect cell, and the difference is added to the initial-state shift. A defect's cell is aligned with the perfect one on the levels of the half of the atoms that lie furthest from the defect. The atoms described are any hydroxyl's O, the nearest metal to any H on metal and, where electrons are trapped, the nearby metal or pair of metals whose spheres gain most s electrons in r²SCAN. Beside an H, those must also match the metals that hold the electrons in our DFT code. If that leaves no O or no metal, the most changed one is added, which is that within 4 Å whose 1s level the defect moves most, up or down. In, Ga and Zn count as bonded to O within 2.65, 2.35 and 2.5 Å, and to H within 2.45, 2.2 and 2.25, and H to O within 1.3.", "film's_making": "The film is modelled by 8 cubic, periodic and stoichiometric cells of 168 atoms, with no surface and no hydrogen of their own. A learned potential cooled each from a melt, at 10 K/ps from 1,900 to 700 K, at no pressure. r²SCAN relaxed the cells to zero pressure, though a cube keeps a shear stress of about 1 GPa, and aged them: it put a vacancy (neutral, and +2) or a proton at each O, or a hydride beside each metal atom, relaxed, undid that and relaxed again, and kept any form that was over 0.04 eV lower with no O–O or metal–metal bond. A wider search can still find lower ones. A sputtered or ALD film isn't made so, and its structure may differ.", "known_errors": "An initial-state shift can have the wrong sign beside a defect: in our first 450 or so defects, r²SCAN's hole added 0.4 to 1.0 eV at a hydroxyl, and took 0.3 to 1.0 eV from a metal with trapped electrons, 0.2 ± 0.1 from a hydride's metal and 0.1 ± 0.2 from an O beside a vacancy. Beside a charged defect that was alone, with no free carriers, the shifts would be roughly 0.2 eV higher for each positive charge and lower for each negative one, which can be 100% of them, and that isn't added. The few drawn atoms leave the zero of the shifts with a hole unsure by about 0.04 eV, or 8% of a shift of 0.5 eV. In five defects' cells, a cutoff of 600 eV or four k-points moved r²SCAN's shifts by at most 0.01 eV, or 2% of their mean size. Between gases, such shifts were within about 5% of those of PySCF with all electrons, though each metal had only two or three gases. No larger cell was tried, and no second code has repeated a film.", "lab_check": "Against hydroxyls' measured O 1s shifts in eight crystalline hydroxides and oxyhydroxides, r²SCAN's were 14% (0.16 eV) off on average, mostly too small, which passes our bar of 25%. LAK's and HSE06's were 12% off. In amorphous InGaZnO₄, ZnGa₂O₄ and ZnAl₂O₄, seven separations of O 1s from a metal's line, less the same in that metal's own oxide, were 92% (0.23 eV) off in r²SCAN, which misses that bar, though the sources themselves scatter by 0.1 to 0.3 eV. The shifts of metal–metal bonds in GaSe and InSe had the right sign and were 33% too small, but are too few for a test. No shift at a vacancy or a hydride was checked.", "series": "XPS shifts: single H atoms in oxygen vacancies in amorphous In–Ga–Zn oxide (In:Ga:Zn = 3:1:1)", "cell": {"name": "cell 3, site 136", "atoms_with_no_defect": "In42 Ga14 Zn14 O98", "side_Å": 13.0, "film's_density_g/cm³": 6.27}, "charge": "−1", "hydrogen_is": "H on metal", "metals_about_the_vacant_site_in_the_perfect_film": "In3Ga", "atoms_within_4_Å_of_the_defect_or_described_below,_by_their_numbers_in_this_cell,_xyz_in_Å": "the vacant site: 0.19 0.17 -0.17; H 167: 0.00 0.00 0.00; Ga 50: 0.99 -0.30 1.26; In 37: -0.71 -1.65 -1.48; O 124: 2.56 -0.18 0.19; In 39: -0.60 2.57 0.31; O 74: -0.87 -0.49 2.39; O 140: 0.63 -0.83 -2.76; In 10: 2.41 -0.23 -1.95; O 86: -2.46 1.48 0.59; O 135: -2.35 -1.80 -0.12; O 78: 1.40 1.18 2.38; O 129: 1.43 2.92 0.11; O 148: -1.18 2.43 -1.72; In 21: -2.75 -0.45 1.42; O 73: -1.93 -0.15 -2.51; O 127: 1.36 -1.89 2.18; O 90: -0.10 -3.22 -0.23; O 159: 1.60 1.67 -2.66; In 25: -0.31 0.97 -3.50; In 12: -3.03 1.34 -1.59; Zn 56: -0.35 1.09 3.53; Zn 61: 2.74 2.41 1.41; O 145: -1.21 2.61 2.78; Ga 55: 3.47 -2.60 -2.55", "about_this_form": ["A wider search in r²SCAN has since found a lower form at this site and charge.", "In r²SCAN this form's highest filled level lies over the conduction edge or within 0.3 eV of it, so in a larger cell the band may take its electrons.", "Its H is bonded as at charge +1, and metals nearby trap the two further electrons. Except in Ga-rich films with no In, such forms nearly always lie over their site's form at +1 in HSE06, even with the Fermi level at the conduction edge.", "The film doesn't go back once this defect is undone, so its changes include a lasting rearrangement."], "atoms": [{"line": "O 1s of atom 140", "is": "the most changed O within 4 Å", "neighbours_(and_how_many_O_each_metal_has)": "In at 2.03 Å (5 O), In at 2.04 Å (4 O), In at 2.15 Å (6 O)", "from_the_defect_Å": 2.81, "in_the_perfect_film": "Ga at 1.84 Å (4 O), In at 2.14 Å (5 O), In at 2.23 Å (6 O)", "moved_from_there_Å": 1.58, "initial-state_shift_in_r²SCAN_eV": -0.87, "of_which_the_change_from_the_perfect_film_eV": -0.79, "shift_with_the_hole_eV": {"r²SCAN": -1.09, "LAK": -1.16, "HSE06": -1.15}}, {"line": "Ga 2p of atom 50", "is": "the nearest metal to an H on metal", "neighbours": "O at 1.87, 1.90, 1.91 and 2.18 Å; H at 1.63 Å; nearest metal Zn at 2.98 Å", "from_the_defect_Å": 1.63, "in_the_perfect_film": "O at 1.85, 1.87, 1.89, 2.05 and 2.06 Å; nearest metal Zn at 2.90 Å", "moved_from_there_Å": 0.24, "initial-state_shift_in_r²SCAN_eV": 0.06, "of_which_the_change_from_the_perfect_film_eV": -0.01, "shift_with_the_hole_eV": {"r²SCAN": -0.13, "LAK": -0.13, "HSE06": -0.15}}, {"line": "Ga 2p of atom 55", "is": "a metal with a share of the trapped electrons", "neighbours": "O at 1.85, 1.87 and 1.98 Å; nearest metal In at 2.67 Å", "from_the_defect_Å": 4.91, "in_the_perfect_film": "O at 1.80, 1.84, 1.87 and 1.94 Å; nearest metal Ga at 3.22 Å", "moved_from_there_Å": 0.4, "s_electrons_gained_in_r²SCAN": 0.12, "initial-state_shift_in_r²SCAN_eV": -0.2, "of_which_the_change_from_the_perfect_film_eV": 0.0, "shift_with_the_hole_eV": {"r²SCAN": -0.83, "LAK": -0.92, "HSE06": -0.9}}, {"line": "In 3d of atom 10", "is": "a metal with a share of the trapped electrons", "neighbours": "O at 2.04, 2.15, 2.19 and 2.53 Å; nearest metal Ga at 2.67 Å", "from_the_defect_Å": 2.87, "in_the_perfect_film": "O at 2.02, 2.07, 2.14, 2.18 and 2.30 Å; nearest metal Ga at 3.02 Å", "moved_from_there_Å": 1.13, "s_electrons_gained_in_r²SCAN": 0.09, "initial-state_shift_in_r²SCAN_eV": -0.02, "of_which_the_change_from_the_perfect_film_eV": -0.27, "shift_with_the_hole_eV": {"r²SCAN": -0.52, "LAK": -0.58, "HSE06": -0.61}}], "other_atoms_within_4_Å": {"columns": "the atom (and its neighbours), its distance from the defect in Å, its initial-state shift in r²SCAN, and the change in that from the perfect film, in eV", "rows": ["In 37 (5 O and 1 H, was 6 O) 2.32 -0.61 -0.33", "O 124 (InGa2) 2.42 -0.24 -0.46", "In 39 (5 O) 2.57 0.49 -0.01", "O 74 (In2GaZn) 2.59 -0.01 -0.19", "O 86 (In4) 2.93 0.45 0.06", "O 135 (In4) 2.96 0.06 0.09", "O 78 (InGaZn2) 2.99 -0.12 -0.11", "O 129 (In2Zn, was In3Zn) 3.02 -0.30 -0.51", "O 148 (In3Zn) 3.06 -0.32 0.00", "In 21 (5 O) 3.13 0.09 -0.06", "O 73 (In3Zn) 3.17 -0.47 -0.49", "O 127 (InGa2) 3.19 0.08 -0.12", "O 90 (In3) 3.23 -0.30 0.13", "O 159 (In4) 3.23 -0.45 -0.43", "In 25 (6 O) 3.46 -0.10 -0.33", "In 12 (6 O) 3.67 -0.51 -0.48", "Zn 56 (4 O) 3.71 0.10 -0.02", "Zn 61 (4 O) 3.74 -0.20 -0.08", "O 145 (In3Zn, was In2Zn) 4.00 0.35 0.53"]}, "initial-state_shifts_in_r²SCAN_of_the_cell's_97_O": {"mean_change_from_the_perfect_film_of_the_13_within_4_Å_eV": -0.17, "greatest_eV": {"here": 0.85, "at_the_same_sites_in_the_perfect_film": 0.94}, "number_over_+0.8_eV": {"here": 1, "at_the_same_sites_in_the_perfect_film": 3}}, "rough_addition_to_the_shifts_beside_the_defect_if_it_were_alone,_with_no_background_or_free_carriers,_as_a_point_charge_in_the_film's_calculated_static_permittivity_eV": -0.19, "mean_seconds_for_one_hole_on_16_vCPUs,_with_the_last_two_starting_from_r²SCAN's_orbitals": {"the start in PBEsol": 270, "r²SCAN": 461, "LAK": 580, "HSE06": 2777}, "run_times": ["r²SCAN ground state, with core levels and field gradients, in VASP, 2 runs (168 atoms): 531 to 824 s each on 16 vCPUs (AMD EPYC, Intel Xeon).", "single points with a core hole in r²SCAN, then LAK, then HSE06, in VASP, 4 runs (168 atoms): 3,409 to 4,811 s each on 16 vCPUs (AMD EPYC, Intel Xeon).", "LAK ground state, with core levels and field gradients, in VASP (168 atoms): 836 s on 16 vCPUs (Intel Xeon).", "HSE06 ground state, with core levels and field gradients, in VASP (168 atoms): 3,579 s on 16 vCPUs (Intel Xeon)."]}